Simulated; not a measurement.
{"step": "CH2CH(CH2)NH* → CH2CH(CH2)N* + H*", "face": "NiAl(100)", "about": "Part of a network of reactions for the thermal atomic layer deposition of NiAl on itself. The slab was cut from the crystal at rev-vdW-DF2's lattice (a = 2.881 Å), and is 8.6 Å thick, with its lowest 57% of atoms held and Al outermost. In rev-vdW-DF2 its surface energy is 26% above that of the lowest face that was tried, (110), at chemical potentials midway between those of the film's equilibria with its two neighbouring solids. In rev-vdW-DF2's tests of this slab with Cl, CO and an adatom, a finer k-mesh than the energies' moved an energy of adsorption by up to 0.02 eV (1.4%), a wider cell (where the site was the same) by 0.007 eV (0.4%), and more held layers by 0.03 eV (1.9%), where the percentages are of those energies' mean size.", "method": "Plane-wave PAW DFT in our DFT code. rev-vdW-DF2 made the structures and vibrations, from starts that learned potentials proposed, and r²SCAN+rVV10, optB88-vdW and RPBE are single points on those structures. optB88-vdW is close kin to rev-vdW-DF2, so their agreement shows little, and RPBE has no dispersion, so it binds large fragments too weakly. A star marks what is adsorbed. Each fragment is alone in its cell on a clean face, where a film that grows is crowded and rough. Energies are electronic, with no zero-point energy unless they say so. The slab is Al48Ni36, with its lowest 48 atoms held, in a cell of 1.00 nm² by 25 Å, with a dipole correction. Its k-mesh is 2×2 shifted for structures and 3×3 shifted for energies, which are extrapolated from a Gaussian smearing of 0.2 eV. Each energy had a search for lower electronic states. rev-vdW-DF2's also tested for a magnet, and the other methods have spin only where it found one. Wavenumbers are with the slab held still, so by the reduced mass the stretch of a bond to one of its atoms is too low, by up to about half where that atom is much the lighter. Reactants and products are each at their lowest found, and apart, from runs that aren't among those timed here. Atoms count as bonded within 1.22 times the sum of their covalent radii plus 0.1 Å, and hollows of different stacking aren't told apart.", "search": "The learned potential PET-MAD began 18 scans and 40 guesses with the bonds half made, and refined the lowest, which it also tried at 24 other places. Another learned potential climbed from 32 copies of the lowest tops. DFT tried 1 of the lowest paths, and a lower one may exist. Moves between sites and conformers are taken to be faster than the step. One calculator jumped between all these structures, which is the likely cause of any warning on its trajectory's energy.", "known_errors": ["Against 15 barriers of small molecules on Ru, Rh, Ir and NiAl, derived from measurements (three are those of functionals that match molecular beams, one of them RPBE), the mean absolute error was 0.41 eV (46% of the mean size) in rev-vdW-DF2, 0.50 (55%) in r²SCAN+rVV10, 0.35 (39%) in optB88-vdW and 0.16 (18%) in RPBE. On average rev-vdW-DF2 put the 7 from the gas 0.56 eV (77%) too low, the 5 splittings on the surface 0.29 eV (31%) too low and the 3 recombinations 0.28 eV (22%) too high. In rev-vdW-DF2, 29 differences between them of over 0.2 eV (0.87 on average) were 58% off, and 86% had the right sign. So rev-vdW-DF2 missed our pass mark (0.2 eV and 25%, with differences under 50% off and 85% right in sign). RPBE met it. Trends between faces are barely tested. No measured case had a halogen, a precursor or a large ligand, or was on Mo or a silicide.", "A random 162 steps were searched again on PET-MAD alone, about three times as hard and from another seed. In rev-vdW-DF2 its top was over 0.1 eV lower (about 14% of a typical barrier) in 24, and that much higher in 11. Only 10 of the lower ones were converged saddles that lead to the products, and those were at most 0.5 eV lower.", "As a test of the program alone, VASP made r²SCAN+rVV10 single points on the same structures for 1099 steps of smaller fragments without spin. Its barriers differed from our DFT code's by a mean 0.004 eV (0.6% of their mean size), and by at most 0.03."], "outcome": "The top is a saddle that was converged on DFT's forces, with a negative curvature along its mode. DFT relaxations from its two sides gave the structures before and after it. Those could stop at 0.05 eV/Å, so either may be a shelf and no true minimum.", "top_above_the_reactants_eV": {"rev-vdW-DF2": 1.72, "r²SCAN+rVV10": 1.91, "optB88-vdW": 1.71, "RPBE": 1.76, "range": "0.20 eV, 11% of their mean size (0.20 eV without RPBE)"}, "reaction_energy_eV": {"rev-vdW-DF2": 0.3, "r²SCAN+rVV10": 0.4, "optB88-vdW": 0.21, "RPBE": 0.36, "range": "0.19 eV, 60% of their mean size (0.19 eV without RPBE)", "signs": "agree"}, "rates": {"about": "By transition-state theory, at kT/h over the highest in free energy of the top and the two sides, with no tunnelling, diffusion or count of equivalent paths. Where two fragments meet, a constant is per site, and is to be multiplied by both coverages. The adsorbate's atoms vibrate harmonically on a rigid slab, with imaginary modes and those under 50 cm⁻¹ raised to that, which understates the entropy of what is loosely bound.", "°C": [200, 300, 400], "forward": {"rev-vdW-DF2_zero_point_change_to_the_top_eV": -0.24, "rev-vdW-DF2_prefactor_over_the_top_at_300_°C_per_s": "1.2e+13", "log10_rate_constant_per_s": {"rev-vdW-DF2": [-2.7, 0.1, 2.1], "r²SCAN+rVV10": [-4.8, -1.6, 0.7], "optB88-vdW": [-2.7, 0.1, 2.2], "RPBE": [-3.2, -0.3, 1.8], "range": [2.1, 1.7, 1.5], "range_without_RPBE": [2.1, 1.7, 1.5]}}, "backward": {"rev-vdW-DF2_zero_point_change_to_the_top_eV": -0.08, "rev-vdW-DF2_prefactor_over_the_top_at_300_°C_per_s": "7.5e+12", "log10_rate_constant_per_s": {"rev-vdW-DF2": [-1.4, 1.1, 2.9], "r²SCAN+rVV10": [-2.5, 0.3, 2.2], "optB88-vdW": [-2.4, 0.3, 2.2], "RPBE": [-1.2, 1.3, 3.0], "range": [1.3, 1.0, 0.8], "range_without_RPBE": [1.1, 0.8, 0.7]}}}, "in_rev-vdW-DF2": {"apart": {"CH2CH(CH2)NH*": "C to 1 Al (×2); N to 2 Al", "CH2CH(CH2)N*": "C to 1 Al (×2); N to 2 Al", "H*": "H to 1 Al"}, "along_the_path": {"before": {"eV_against_the_top_on_the_structures_mesh": -1.73, "parting_N9–H10_Å": 1.03, "bonded": "C to 1 Al (×2); N to 2 Al"}, "top": {"eV_against_the_top_on_the_structures_mesh": 0.0, "parting_N9–H10_Å": 1.61, "bonded": "C to 1 Al (×2); N to 2 Al"}, "after": {"eV_against_the_top_on_the_structures_mesh": -1.3, "parting_N9–H10_Å": 3.65, "bonded": "C to 1 Al (×2); N to 2 Al; H to 1 Al"}}, "at_the_top": {"bonds_to_the_slab_Å": {"C1–Al(s)": [2.04], "C6–Al(s)": [2.04], "N9–Al(s)": [1.89, 1.9]}, "own_bonds_Å": {"C1–C4": 1.54, "C4–C6": 1.54, "C4–N9": 1.5}, "bader_charge_e": -2.9, "bader_charges_e": {"C1": -0.65, "C4": 0.32, "C6": -0.65, "N9": -1.61}, "work_function_eV": {"clean": 4.22, "with_it": 4.21}, "largest_move_of_a_slab_atom_Å": 0.21, "wavenumbers_cm-1": "1435i 150 171 264 368 400 441 448 523 566 642 658 677 819 897 928 949 999 1086 1110 1145 1231 1247 1373 1396 2845 2896 2905 2943 2951", "structure_Å": "C1 0.00 0.00 2.04; H2 0.98 0.46 2.28; H3 -0.72 0.42 2.76; C4 0.06 -1.53 2.22; H5 0.43 -1.76 3.24; C6 -1.36 -2.11 2.06; H7 -1.35 -3.19 2.30; H8 -2.03 -1.63 2.79; N9 1.03 -2.17 1.26; H10 2.55 -2.69 1.41; Al(s) -0.50 0.52 0.13; Al(s) -2.10 -1.90 0.17; Al(s) 1.83 -1.11 -0.08; Al(s) 0.37 -3.40 -0.03"}}, "run_times": ["a search for a fragment's poses with the learned potential PET-MAD (94 atoms): 552 s on 16 vCPUs (Intel Xeon).", "a search for a step's saddles with the learned potential PET-MAD (94 atoms): 1,003 s on 16 vCPUs (AMD EPYC).", "rev-vdW-DF2 search for a saddle and its ends in our DFT code, with the learned potential PET-MAD choosing the steps (94 atoms): 415 s on 16 vCPUs (AMD EPYC).", "rev-vdW-DF2 relaxation of a slab in our DFT code (84 atoms): 53 s on 16 vCPUs (Intel Xeon).", "rev-vdW-DF2 single point on a slab in our DFT code, with a search for lower electronic states, 3 runs (84 to 94 atoms): 25 to 516 s each on 16 vCPUs (AMD EPYC, Intel Xeon).", "r²SCAN+rVV10 single point on a slab in our DFT code, with a search for lower electronic states, 2 runs (84 to 94 atoms): 214 to 249 s each on 16 vCPUs (AMD EPYC, Intel Xeon).", "optB88-vdW single point on a slab in our DFT code, with a search for lower electronic states, 2 runs (84 to 94 atoms): 37 to 44 s each on 16 vCPUs (AMD EPYC).", "RPBE single point on a slab in our DFT code, with a search for lower electronic states, 2 runs (84 to 94 atoms): 58 to 73 s each on 16 vCPUs (Intel Xeon).", "searches for saddles and their ends with a learned potential, and not DFT (94 atoms): 19 s on one shared H100.", "rev-vdW-DF2 force constants of an adsorbate by finite differences in our DFT code, 2 runs (94 atoms): 404 to 476 s each on 16 vCPUs (AMD EPYC)."]}